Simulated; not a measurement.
{"subject": "A step of wet etching: the Si–F bond of Si(OH)₃–F, attacked in water by NH₃, with 3 further water molecules", "context": "The molecule can be a dissolved product of etching. The etchant is met in ammonia and the SC-1 clean. Clusters and etchants are crossed systematically, so this needn't be a workable etch, and one step's rate isn't a film's etch rate.", "cluster_smiles": "O[Si:1](O)(O)[F:2]", "etchant_smiles": "[NH3:3]", "numbered_atoms": "1 is the centre, 2 leaves it, and 3 or an atom like it attacks. Protons on N, O, S and halogens are free to move, so the names are of the starting forms.", "total_charge": 0, "method": {"search": "A learned potential (OrbMol-v2), with a correction for the solvent that we fitted to DFT, searched at random for the complexes, intermediates and saddles, with protons passing directly or by way of the other molecules. It kept only paths on which the named etchant breaks the named bond, though a water may bind the centre too, and which leave the cluster's other bonds whole. So an attack by another of the molecules, on another bond or on a capping group may be faster. Most of that search ran on a quicker network that we taught to copy the potential, which then refined the lowest. All structures are closed shells, so no path by way of radicals, or of the solid's own electrons and holes, was searched.", "structures_and_vibrations": "B3LYP-D4 in PySCF, in a C-PCM continuum of water with SMD's radii (but at least 2 Å for metals), then converged the lowest candidates, followed each saddle downhill to both its ends by relaxations in short steps, and gave the vibrations, by differences of its forces. Its basis is def2-SVP on H to F, and def2-TZVP on heavier atoms without the main groups' f functions, with diffuse functions on N, chalcogens and halogens. Every structure, vibration and energy here is from DFT or beyond. ", "energies": "Final energies are single points by PySCF, in the def2-TZVPD basis with density fitting, in SMD's continuum of water at 25 °C, with SMD18's radii for Br and I and at least 2 Å for each metal. Elements past Kr have def2's scalar-relativistic core potentials, and there is no other relativity, no spin–orbit coupling and no counterpoise correction. The second continuum is C-PCM, with 1.2 times the van der Waals radii (1.32 Å for H, and at least 2.4 Å for metals) and no surface tensions. The values in a vacuum are on the same structures. There most ions with two or more negative charges don't bind their last electrons, which only the basis holds in. CCSD(T) is a composite estimate of its basis limit in a vacuum, with ωB97M-V's solvation energy added: Hartree–Fock in quadruple zeta, MP2's correlation extrapolated from triple and quadruple zeta (both by PySCF), and Psi4's DLPNO-CCSD(T) less its local MP2 in triple zeta, with its normal cut-offs, but for a tight one on pairs and looser ones on triples. The bases are jun-cc-pV(n+d)Z for H, B to F and Al to Cl, cc-pwCVnZ for the d block, and aug-cc-pwCVnZ less its highest diffuse shell for the heavier p block, with core potentials from Cu on. The d block's outer cores and the heavier p block's d shells are correlated, and other cores are frozen. On 14 small reactions of ours, the local approximation was 0.014 eV (0.6% of their mean size) from canonical CCSD(T) on average, and at most 0.04 eV (3%), and bound every complex a little too weakly.", "charges_and_bond_orders": "Charges, Wiberg's bond orders (both in intrinsic atomic orbitals) and frontier levels are ωB97M-V's in SMD. Atoms are numbered by their lines in that point's own structure, and angles are in degrees.", "free_energies": "A free energy adds to each method's energy the zero-point and thermal terms of a rigid rotor and harmonic oscillator, with Grimme's free-rotor entropy for soft modes, at 1 mol/L. Each state is the lowest arrangement that was found for it, with no symmetry number or entropy of conformers, so values are for one bond. Changes of conformer and of hydrogen bonds, the moves of protons away from an intermediate's centre or within the reactants' and products' complexes, and a metal's uptake of water are all taken to be fast.", "barriers_and_rates": "The barrier is the largest rise in free energy along the path, from the separate reactants, their complex, or any intermediate that is reached before that rise's top. B3LYP-D4, with estimated thermal terms, judges which minima off the path are so reached. But where such a minimum seemed deep enough to raise the barrier, and its way in lay within about 30 kJ/mol of that top, ωB97M-V at 25 °C settles it for all methods. Every method's barrier is along the path that is lowest by ωB97M-V, which needn't be its own lowest. Rates are Eyring's, with no tunnelling or recrossing. The continuum is that of pure water at 25 °C at every temperature, which is a rough stand-in for a hot or concentrated bath, and its own entropy is counted in the energy. Bringing molecules together costs a gas's entropy here, so a barrier from the separate reactants probably grows too fast with temperature, by roughly 15 kJ/mol in 100 K, and these rates give no reliable activation energy."}, "known_errors": "These calculations missed their check against measurements, in every method. On 31 measured rates of molecules in water, ωB97M-V's barriers are 13 kJ/mol (17%) off on average, which is over a hundredfold in rate. It orders 49 of 53 clearly different pairs of molecules' rates rightly, but its differences are about as far off as the measured ones are large. Against 19 etch rates of Si, Ge and their compounds, each taken as one site's barrier, it's 27 kJ/mol (30%) off, and orders only 16 of 21 clear pairs rightly, so it doesn't predict selectivities. Its 22 activation energies are 30 kJ/mol (51%) too low on average. No molecule tested an oxidation, fluoride's attack on Si, or any bond of Si or Ge but Si–O, and nothing tested HfO₂, ZrO₂, a low-k film or any III–V compound but AlN. In our own tests, three new searches in place of the one, with an earlier and less thorough way of following them up, moved 102 barriers by 4 kJ/mol (6%) on average, 13 of them by over 10, and by at most 26. Converging and vibrating the structures again in a triple-zeta basis on every atom moved 21 smaller cases' barriers by 1.2 kJ/mol (1.4%) on average, and by at most 4. The forces leave out the grid's response. Adding it, on a finer grid, moved 34 structures' free energies by 0.3 kJ/mol on average (0.4% of a typical barrier), and by at most 3.", "separate_reactants": {"about": "The zero of every level is the cluster alone at 1 mol/L, and the etchant together with its waters at 1 mol/L, each in the continuum.", "cluster": {"centre": "Si2", "centre's_charge": 2.03, "centre's_neighbours": [{"atoms": "Si2–F5", "group": "F, which leaves", "length_ang": 1.612, "bond_order": 0.62, "charge": -0.59, "hydrogen_bonds_accepted": 0}, {"atoms": "Si2–O1", "group": "OH", "length_ang": 1.621, "bond_order": 0.77, "charge": -0.91, "hydrogen_bonds_accepted": 0, "angle_from_the_leaving_atom": 109}, {"atoms": "Si2–O3", "group": "OH", "length_ang": 1.624, "bond_order": 0.77, "charge": -0.92, "hydrogen_bonds_accepted": 0, "angle_from_the_leaving_atom": 107}, {"atoms": "Si2–O4", "group": "OH", "length_ang": 1.617, "bond_order": 0.77, "charge": -0.91, "hydrogen_bonds_accepted": 0, "angle_from_the_leaving_atom": 111}], "highest_filled_eV": -11.903, "lowest_empty_eV": 0.567}, "etchant_with_its_waters": {"molecules": "NH₃ + 3 H₂O", "highest_filled_eV": -10.594, "imaginary_modes_counted_as_real_per_cm": ["14i"]}}, "mechanism": "associative: the centre takes a new group, and the bond breaks afterwards", "lowest_path_found": [{"point": "the reactants' complex", "molecules": "SiH₂O₃F⁻ + NH₄⁺ + 3 H₂O", "free_energy_at_25_C_kJ_per_mol": {"ωB97M-V": 16.4, "PBE0-D3(BJ)": 8.3, "r²SCAN-D4": 4.9, "LC-ωPBE-D3(BJ)": 15.3, "CCSD(T)": 21.1, "ωB97M-V in C-PCM": 17.9}, "energy_without_thermal_terms_by_ωB97M-V_kJ_per_mol": -57.2, "centre": "Si2", "centre's_charge": 1.93, "centre's_neighbours": [{"atoms": "Si2–F5", "group": "F, which leaves", "length_ang": 1.638, "bond_order": 0.58, "charge": -0.61, "hydrogen_bonds_accepted": 0}, {"atoms": "Si2–O1", "group": "OH", "length_ang": 1.649, "bond_order": 0.72, "charge": -0.93, "hydrogen_bonds_accepted": 0, "angle_from_the_leaving_atom": 105}, {"atoms": "Si2–O3", "group": "O", "length_ang": 1.58, "bond_order": 0.98, "charge": -1.1, "hydrogen_bonds_accepted": 2, "angle_from_the_leaving_atom": 109}, {"atoms": "Si2–O4", "group": "OH", "length_ang": 1.637, "bond_order": 0.74, "charge": -0.95, "hydrogen_bonds_accepted": 0, "angle_from_the_leaving_atom": 106}]}, {"point": "saddle 1", "what": "Between the two ends of its descents, Si2–N6 forms.", "unstable_mode_per_cm": "80i", "that_mode_mostly_changes": ["Si2–N6"], "free_energy_at_25_C_kJ_per_mol": {"ωB97M-V": 35.6, "PBE0-D3(BJ)": 39.9, "r²SCAN-D4": 35.3, "LC-ωPBE-D3(BJ)": 42.1, "CCSD(T)": 36.8, "ωB97M-V in C-PCM": 39.3}, "energy_without_thermal_terms_by_ωB97M-V_kJ_per_mol": -32.5, "centre": "Si2", "centre's_charge": 1.96, "centre's_neighbours": [{"atoms": "Si2–F5", "group": "F, which leaves", "length_ang": 1.637, "bond_order": 0.57, "charge": -0.62, "hydrogen_bonds_accepted": 0}, {"atoms": "Si2–O1", "group": "OH", "length_ang": 1.647, "bond_order": 0.73, "charge": -0.92, "hydrogen_bonds_accepted": 0, "angle_from_the_leaving_atom": 97}, {"atoms": "Si2–O3", "group": "OH", "length_ang": 1.625, "bond_order": 0.78, "charge": -0.94, "hydrogen_bonds_accepted": 0, "angle_from_the_leaving_atom": 100}, {"atoms": "Si2–O4", "group": "OH", "length_ang": 1.625, "bond_order": 0.78, "charge": -0.94, "hydrogen_bonds_accepted": 0, "angle_from_the_leaving_atom": 100}, {"atoms": "Si2–N6", "group": "NH₃", "length_ang": 2.677, "bond_order": 0.14, "charge": -0.84, "hydrogen_bonds_accepted": 0, "angle_from_the_leaving_atom": 175}]}, {"point": "intermediate 1", "what": "an adduct", "molecules": "SiH₆NO₃F + 3 H₂O", "free_energy_at_25_C_kJ_per_mol": {"ωB97M-V": 18.5, "PBE0-D3(BJ)": 17.7, "r²SCAN-D4": 16.9, "LC-ωPBE-D3(BJ)": 17.6, "CCSD(T)": 21.5, "ωB97M-V in C-PCM": 20.4}, "energy_without_thermal_terms_by_ωB97M-V_kJ_per_mol": -63.0, "centre": "Si2", "centre's_charge": 1.92, "centre's_neighbours": [{"atoms": "Si2–F5", "group": "F, which leaves", "length_ang": 1.711, "bond_order": 0.51, "charge": -0.65, "hydrogen_bonds_accepted": 0}, {"atoms": "Si2–O1", "group": "OH", "length_ang": 1.677, "bond_order": 0.68, "charge": -0.89, "hydrogen_bonds_accepted": 1, "angle_from_the_leaving_atom": 92}, {"atoms": "Si2–O3", "group": "OH", "length_ang": 1.678, "bond_order": 0.68, "charge": -0.89, "hydrogen_bonds_accepted": 1, "angle_from_the_leaving_atom": 92}, {"atoms": "Si2–O4", "group": "OH", "length_ang": 1.667, "bond_order": 0.71, "charge": -0.92, "hydrogen_bonds_accepted": 0, "angle_from_the_leaving_atom": 93}, {"atoms": "Si2–N6", "group": "NH₃", "length_ang": 1.934, "bond_order": 0.44, "charge": -0.78, "hydrogen_bonds_accepted": 0, "angle_from_the_leaving_atom": 180}], "imaginary_modes_counted_as_real_per_cm": ["25i"]}, {"point": "saddle 2", "what": "Between the two ends of its descents, Si2–F5 breaks.", "unstable_mode_per_cm": "95i", "that_mode_mostly_changes": ["Si2–F5"], "free_energy_at_25_C_kJ_per_mol": {"ωB97M-V": 71.4, "PBE0-D3(BJ)": 69.4, "r²SCAN-D4": 62.1, "LC-ωPBE-D3(BJ)": 70.7, "CCSD(T)": 82.2, "ωB97M-V in C-PCM": 74.6}, "energy_without_thermal_terms_by_ωB97M-V_kJ_per_mol": -5.0, "centre": "Si2", "centre's_charge": 1.9, "centre's_neighbours": [{"atoms": "Si2–F5", "group": "F, which leaves", "length_ang": 2.469, "bond_order": 0.15, "charge": -0.65, "hydrogen_bonds_accepted": 3}, {"atoms": "Si2–O1", "group": "OH", "length_ang": 1.622, "bond_order": 0.79, "charge": -0.93, "hydrogen_bonds_accepted": 0, "angle_from_the_leaving_atom": 84}, {"atoms": "Si2–O3", "group": "OH", "length_ang": 1.622, "bond_order": 0.79, "charge": -0.93, "hydrogen_bonds_accepted": 0, "angle_from_the_leaving_atom": 84}, {"atoms": "Si2–O4", "group": "OH", "length_ang": 1.622, "bond_order": 0.79, "charge": -0.93, "hydrogen_bonds_accepted": 0, "angle_from_the_leaving_atom": 84}, {"atoms": "Si2–N6", "group": "NH₃", "length_ang": 1.861, "bond_order": 0.51, "charge": -0.78, "hydrogen_bonds_accepted": 0, "angle_from_the_leaving_atom": 180}]}, {"point": "the products' complex", "molecules": "SiH₆NO₃⁺ + F⁻ + 3 H₂O", "free_energy_at_25_C_kJ_per_mol": {"ωB97M-V": 67.6, "PBE0-D3(BJ)": 55.9, "r²SCAN-D4": 55.1, "LC-ωPBE-D3(BJ)": 62.3, "CCSD(T)": 77.5, "ωB97M-V in C-PCM": 69.5}, "energy_without_thermal_terms_by_ωB97M-V_kJ_per_mol": -9.4, "centre": "Si2", "centre's_charge": 1.95, "centre's_neighbours": [{"atoms": "Si2–F5", "group": "F, which leaves", "length_ang": 3.563, "bond_order": 0, "charge": -0.68, "hydrogen_bonds_accepted": 3}, {"atoms": "Si2–O1", "group": "OH", "length_ang": 1.61, "bond_order": 0.81, "charge": -0.94, "hydrogen_bonds_accepted": 0}, {"atoms": "Si2–O3", "group": "OH", "length_ang": 1.601, "bond_order": 0.85, "charge": -0.96, "hydrogen_bonds_accepted": 0}, {"atoms": "Si2–O4", "group": "OH", "length_ang": 1.622, "bond_order": 0.79, "charge": -0.9, "hydrogen_bonds_accepted": 0}, {"atoms": "Si2–N6", "group": "NH₃", "length_ang": 1.835, "bond_order": 0.52, "charge": -0.82, "hydrogen_bonds_accepted": 0}]}], "barrier": {"at_25_C_kJ_per_mol": {"ωB97M-V": 71.4, "PBE0-D3(BJ)": 69.4, "r²SCAN-D4": 62.1, "LC-ωPBE-D3(BJ)": 70.7, "CCSD(T)": 82.2, "ωB97M-V in C-PCM": 74.6}, "range_over_the_methods_kJ_per_mol": 20.1, "that_range_as_percent_of_ωB97M-V's_barrier": 28, "by_ωB97M-V_it_runs": "from the separate reactants to saddle 2", "its_parts_by_ωB97M-V_kJ_per_mol": {"energy_in_a_vacuum": -6.0, "the_continuum": 1.1, "zero_point_energy": 19.1, "thermal_enthalpy": -6.8, "minus_T_times_entropy": 64.0}, "the_same_rise_by_the_structures'_B3LYP-D4_kJ_per_mol": 58.3}, "rates": [{"celsius": 25, "barrier_by_ωB97M-V_kJ_per_mol": 71.4, "log10_of_the_rate_per_second_with_1_mol_per_L_of_etchant": {"ωB97M-V": 0.3, "PBE0-D3(BJ)": 0.6, "r²SCAN-D4": 1.9, "LC-ωPBE-D3(BJ)": 0.4, "CCSD(T)": -1.6, "ωB97M-V in C-PCM": -0.3}, "log10_of_the_dilute_rate_constant_from_the_separate_reactants_by_ωB97M-V_L_per_mol_s": 0.3}, {"celsius": 80, "barrier_by_ωB97M-V_kJ_per_mol": 83.0, "log10_of_the_rate_per_second_with_1_mol_per_L_of_etchant": {"ωB97M-V": 0.6, "PBE0-D3(BJ)": 0.9, "r²SCAN-D4": 2.0, "LC-ωPBE-D3(BJ)": 0.7, "CCSD(T)": -1.0, "ωB97M-V in C-PCM": 0.1}}], "net_reaction": {"about": "That bond's reaction with the neutral reagent, between separate molecules in the continuum with no explicit water, each at 1 mol/L but for water, which is pure. Against eight measured equilibria, ωB97M-V's net reactions are 28 kJ/mol (109%) too favourable for the four in which HF replaces a borate's OH, and 6 (47%) off on average for the rest. Against the NBS tables (Wagman et al., J. Phys. Chem. Ref. Data 11, Suppl. 2, 1982), ωB97M-V in SMD hydrates a lone HF 14 kJ/mol (43%) too weakly, and a water 4 kJ/mol (16%) too strongly, which by itself makes the side with HF too high.", "smiles": "N + O[Si](O)(O)F >> F + N[Si](O)(O)O", "free_energy_at_25_C_kJ_per_mol": {"ωB97M-V": 78.5, "PBE0-D3(BJ)": 75.1, "r²SCAN-D4": 83.5, "LC-ωPBE-D3(BJ)": 74.2, "CCSD(T)": 80.0, "ωB97M-V in C-PCM": 81.8}, "energy_without_thermal_terms_by_ωB97M-V_kJ_per_mol": 76.3}, "starts_in_the_search": 10078, "series": ["Si–F, with OH or F on the centre, in which what changes is the number of F groups on the centre", "Si–F, with OH or OSiH₃ on the centre, in which what changes is the number of OSiH₃ groups on the centre", "Si(OH)₃–F with each etchant"], "structures_ang": {"the separate cluster": ["O -1.087 -1.129 0.441", "Si -0.142 0.113 -0.001", "O 1.451 -0.195 -0.054", "O -0.678 0.520 -1.471", "F -0.366 1.325 1.038", "H -0.945 -1.585 1.284", "H 1.980 -0.239 0.757", "H -0.212 1.190 -1.994"], "the reactants' complex": ["O -3.523 -0.809 -0.098", "Si -1.884 -0.715 -0.257", "O -1.292 0.674 -0.724", "O -1.355 -1.283 1.185", "F -1.502 -1.857 -1.368", "N 0.207 1.976 1.050", "O 0.928 0.637 -2.158", "O 2.434 -1.027 -0.631", "O 1.223 -0.605 1.743", "H -4.061 -0.469 -0.827", "H 0.736 0.310 -3.049", "H -0.417 -1.090 1.435", "H 0.866 2.615 0.594", "H -0.328 2.494 1.754", "H -0.450 1.529 0.323", "H 2.306 -1.934 -0.949", "H 0.047 0.641 -1.676", "H 1.896 -0.459 -1.244", "H 1.710 -1.008 2.477", "H 1.733 -0.820 0.915", "H 0.727 1.200 1.503"], "saddle 1": ["O 0.840 -3.230 -0.189", "Si 0.713 -2.007 0.906", "O -0.781 -1.574 1.377", "O 1.880 -0.875 0.907", "F 1.175 -2.878 2.212", "N -0.006 -0.757 -1.350", "O 1.832 1.571 -0.222", "O -0.758 2.597 -0.190", "O -2.350 0.400 0.433", "H 0.612 -3.002 -1.100", "H -1.299 -0.845 0.948", "H 1.791 -0.007 0.437", "H -0.825 -1.170 -1.803", "H 0.740 -0.742 -2.050", "H -0.244 0.219 -1.166", "H 2.412 2.147 0.299", "H 0.944 1.998 -0.185", "H -0.874 3.349 0.414", "H -0.992 2.947 -1.066", "H -2.970 0.637 1.139", "H -1.841 1.223 0.250"], "intermediate 1": ["O 0.880 -1.283 0.724", "Si 1.467 -0.378 -0.560", "O 0.427 0.094 -1.788", "O 3.014 0.241 -0.499", "F 1.960 -1.776 -1.415", "N 0.907 1.201 0.406", "O -1.313 -0.966 2.376", "O -2.038 1.397 1.097", "O -2.266 0.712 -1.590", "H 1.013 -2.238 0.627", "H -1.891 -1.725 2.211", "H 3.685 -0.314 -0.922", "H -0.106 1.251 0.609", "H 0.464 -0.477 -2.571", "H 1.142 2.053 -0.112", "H -1.909 0.547 1.575", "H -0.529 -1.110 1.795", "H -2.238 1.136 0.169", "H -2.744 -0.114 -1.760", "H -1.313 0.476 -1.679", "H 1.387 1.273 1.308"], "saddle 2": ["O -0.660 1.729 0.255", "Si -1.072 0.161 0.262", "O -1.348 -0.582 -1.154", "O -0.703 -0.741 1.558", "F 1.301 -0.192 -0.321", "N -2.861 0.424 0.705", "O 1.952 2.296 -0.228", "O 1.831 -1.699 1.698", "O 0.840 -1.285 -2.605", "H 0.267 2.025 0.065", "H -0.607 -0.887 -1.736", "H 0.204 -1.117 1.694", "H -3.350 1.014 0.021", "H -2.971 0.880 1.619", "H -3.382 -0.460 0.754", "H 1.922 1.310 -0.350", "H 2.123 2.661 -1.110", "H 2.381 -1.246 2.355", "H 1.863 -1.129 0.886", "H 1.027 -2.235 -2.596", "H 1.243 -0.927 -1.771"], "the products' complex": ["O -0.667 -1.125 1.375", "Si 0.640 -1.555 0.540", "O 0.592 -1.510 -1.059", "O 1.091 -3.005 1.111", "F 0.197 0.605 -2.259", "N 1.931 -0.345 1.025", "O -2.325 1.026 -1.769", "O -1.750 1.226 0.853", "O 0.842 1.984 -0.090", "H -1.117 -0.244 1.211", "H 0.426 -0.636 -1.587", "H 1.736 -3.541 0.625", "H 2.854 -0.550 0.619", "H 1.649 0.614 0.681", "H 2.061 -0.280 2.043", "H -2.820 0.226 -2.001", "H -1.381 0.839 -2.032", "H -2.095 1.172 -0.081", "H -2.481 1.551 1.400", "H 0.640 1.574 -0.971", "H -0.022 1.974 0.367"]}, "run_times": ["search by a learned potential (OrbMol-v2) plus a model of solvation, 2 runs (13 to 21 atoms): 248 to 1,076 s each on 16 vCPUs (AMD EPYC).", "convergence of saddles, with the descents to their ends, by B3LYP-D4 in C-PCM water, in PySCF, 2 runs (21 atoms): 297 to 393 s each on 8 vCPUs (AMD EPYC).", "relaxation of the lowest candidates by B3LYP-D4 in C-PCM water, in PySCF, 3 runs (21 atoms): 270 to 281 s each on 8 vCPUs (AMD EPYC).", "vibrations by B3LYP-D4 in C-PCM water, in PySCF, 5 runs (21 atoms): 275 to 386 s each on 16 vCPUs (AMD EPYC).", "search by a learned potential (OrbMol-v2) plus a model of solvation, 4 runs (2 to 10 atoms): 11 to 237 s each on 4 vCPUs (AMD EPYC).", "relaxation of the lowest candidates by B3LYP-D4 in C-PCM water, in PySCF, 5 runs (2 to 13 atoms): 12 to 100 s each on 4 vCPUs (AMD EPYC, Intel Xeon).", "vibrations by B3LYP-D4 in C-PCM water, in PySCF, 5 runs (2 to 13 atoms): 7 to 175 s each on 4 vCPUs (AMD EPYC).", "def2-TZVPD single points in PySCF, in four functionals in SMD water, and in ωB97M-V also in C-PCM and a vacuum, 10 runs (2 to 21 atoms): 11 to 529 s each on 4 vCPUs (AMD EPYC)."]}